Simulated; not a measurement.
{"material": "amorphous Mg₀.₉Nb₀.₁O₁.₁₅ on Si₃Ge", "family": "amorphous insulators on silicon, germanium and other cubic channels", "design": {"channel": "Si3Ge", "host": "Mg", "guest": "Nb", "share": 0.1, "nitrogen": 0}, "what": "one periodic stack of amorphous Mg₀.₉Nb₀.₁O₁.₁₅ and Si₃Ge(001), with two interfaces", "formula": "Mg59Nb6Ge24O90Si64", "method": "A stack is periodic, with two abrupt interfaces on Si₃Ge(001), and has no native oxide, interlayer, hydrogen or fixed charge. The insulator has just enough extra anions to take the electrons of the faces' cut bonds. The channel is an unstrained, ordered cell of eight atoms, and not a random alloy. The insulator was melted and quenched between the faces by the learned potential PET-MAD, with every mass set to 25 u, under restraints that keep the channel whole, its back bonds free of anions, the anions apart and the film unpolarised. Then r²SCAN relaxed it for up to about eight steps at one k-point, with the channel's inner planes held, and lined up the two sides by the potentials at their atoms. The insulator's edges are medians over 6 cells of the glass alone, which PET-MAD quenched and r²SCAN relaxed. They are from PBE0 with 1/ε∞ of exact exchange, in one snapshot of PET-MAD's zero-point and 300 K vibrations. The channel's edges are HSE06's at r²SCAN's lattice, with the valence edge raised as spin–orbit coupling raises r²SCAN's. The code is our DFT code, but for the channel's lattice and spin–orbit shift and the glass's ε∞, which are VASP's.", "check_against_measurements": {"summary": "This method failed its check, against internal photoemission from one group on 12 channels and photoemission from seven groups on silicon. Between channels, a change in the insulator's conduction edge over the channel's valence edge was 0.68 eV off (root mean square), where 0.5 was allowed and predicting no change gives 0.70. A change of insulator was 0.69 eV off for electrons, against 0.64, and 0.87 for holes, against 0.92. Without silica, both were about twice as far off as predicting no change. Against internal photoemission, the conduction edges of insulators other than silica lay 0.5 eV too low on silicon, on average, and 0.5 eV too high on germanium. Barriers for holes were 0.7 eV too high on average, and Al₂O₃'s and HfO₂'s on silicon 0.9 to 2.3 eV too high. Nine of the alloy channels weren't compared, SiGe among them. The channel's gap, which the barrier for electrons subtracts, is unchecked, as are the density, the permittivity and the bonds.", "properties": {}}, "caveats": ["The potential feels no long-range field, and it sets where the ions near the interface end up, and so the interface's dipole. Melting eight pairs again in r²SCAN moved their mean barriers by up to 0.7 eV, and the standard errors leave that out.", "A stack has a gap if r²SCAN gives it over 0.3 eV at its one k-point. The others are averaged in, and the mean is unsound if they are the majority.", "By our own rule, a cell is partly crystallised if its cations' strongest Bragg peak is over half a perfect crystal's. Glassy ones have 0.15 to 0.4 of it, and some lie between.", "The hybrid's gaps of these glasses can miss those of real films by about 2 eV either way. Silica's is 9.9 eV against a measured 8.9 (Afanas'ev and Stesmans, 2000)."], "against_photoemission": "This very pair wasn't compared. In the check's MgO on Si, the insulator's conduction edge over the channel's valence edge is 0.80 eV below one group's measured value, and the barrier for holes is 0.31 eV above what follows from that group's gap of the insulator. This design may miss by another amount.", "this_stack": {"electron_barrier_ev": 1.412, "hole_barrier_ev": 3.428, "r2scan_gap_at_one_k_point_ev": 1.211}, "mean_of_all_stacks": {"electron_barrier_ev": 1.575, "hole_barrier_ev": 3.265, "percent_with_a_gap": 100.0}, "partly_crystallised": false, "strongest_bragg_peak_of_the_cations": 0.308, "mean_atom_of_the_channel_faces": {"bonds_to_insulator_anions": 2.062, "bonds_to_insulator_cations": 0.25, "bonds_along_the_face": 0.0, "share_with_under_four_bonds": 0.0}, "largest_force_left_ev_angstrom": 0.092, "quench_ps": 14.4, "structure_from_learned_potential": {"lattice_angstrom": [[10.99, 0.0, 0.0], [0.0, 10.99, 0.0], [0.0, 0.0, 31.317]], "sites_fractional": [["Si", 0.0138, 0.038, 0.4388], ["Si", 0.2457, 0.2199, 0.4409], ["Si", 0.0459, 0.5097, 0.4426], ["Si", 0.2413, 0.7276, 0.4334], ["Si", 0.5411, 0.0072, 0.4478], ["Si", 0.7392, 0.2289, 0.4389], ["Si", 0.5135, 0.5176, 0.4319], ["Si", 0.7343, 0.7173, 0.4411], ["Ge", 0.1389, 0.3665, 0.3965], ["Si", 0.3906, 0.113, 0.4007], ["Ge", 0.1163, 0.8756, 0.3991], ["Si", 0.3778, 0.6265, 0.3891], ["Ge", 0.6237, 0.3661, 0.3957], ["Si", 0.8775, 0.1334, 0.3922], ["Ge", 0.6318, 0.8675, 0.3983], ["Si", 0.8872, 0.6163, 0.4008], ["Si", 0.0036, 0.2548, 0.3504], ["Ge", 0.2532, 0.9975, 0.3538], ["Si", 0.9965, 0.7482, 0.3531], ["Ge", 0.2517, 0.4974, 0.3489], ["Si", 0.4965, 0.2439, 0.352], ["Ge", 0.7528, 0.9986, 0.3513], ["Si", 0.5035, 0.755, 0.3501], ["Ge", 0.7556, 0.4983, 0.353], ["Si", 0.1236, 0.1264, 0.3071], ["Si", 0.3764, 0.3736, 0.3071], ["Si", 0.1236, 0.6264, 0.3071], ["Si", 0.3764, 0.8736, 0.3071], ["Si", 0.6236, 0.1264, 0.3071], ["Si", 0.8764, 0.3736, 0.3071], ["Si", 0.6236, 0.6264, 0.3071], ["Si", 0.8764, 0.8736, 0.3071], ["Si", 0.9986, 0.0014, 0.2642], ["Si", 0.2514, 0.2486, 0.2642], ["Si", 0.9986, 0.5014, 0.2642], ["Si", 0.2514, 0.7486, 0.2642], ["Si", 0.4986, 0.0014, 0.2642], ["Si", 0.7514, 0.2486, 0.2642], ["Si", 0.4986, 0.5014, 0.2642], ["Si", 0.7514, 0.7486, 0.2642], ["Ge", 0.1236, 0.3736, 0.2203], ["Si", 0.3764, 0.1264, 0.2203], ["Ge", 0.1236, 0.8736, 0.2203], ["Si", 0.3764, 0.6264, 0.2203], ["Ge", 0.6236, 0.3736, 0.2203], ["Si", 0.8764, 0.1264, 0.2203], ["Ge", 0.6236, 0.8736, 0.2203], ["Si", 0.8764, 0.6264, 0.2203], ["Si", 0.9986, 0.2486, 0.1755], ["Ge", 0.2514, 0.0014, 0.1755], ["Si", 0.9986, 0.7486, 0.1755], ["Ge", 0.2514, 0.5014, 0.1755], ["Si", 0.4986, 0.2486, 0.1755], ["Ge", 0.7514, 0.0014, 0.1755], ["Si", 0.4986, 0.7486, 0.1755], ["Ge", 0.7514, 0.5014, 0.1755], ["Si", 0.1236, 0.1264, 0.1316], ["Si", 0.3764, 0.3736, 0.1316], ["Si", 0.1236, 0.6264, 0.1316], ["Si", 0.3764, 0.8736, 0.1316], ["Si", 0.6236, 0.1264, 0.1316], ["Si", 0.8764, 0.3736, 0.1316], ["Si", 0.6236, 0.6264, 0.1316], ["Si", 0.8764, 0.8736, 0.1316], ["Si", 0.9957, 0.0043, 0.0874], ["Si", 0.2552, 0.2469, 0.0868], ["Si", 0.9995, 0.5024, 0.0882], ["Si", 0.2389, 0.7576, 0.0891], ["Si", 0.5046, 0.0009, 0.0868], ["Si", 0.7458, 0.2529, 0.0882], ["Si", 0.497, 0.5088, 0.0899], ["Si", 0.7529, 0.7439, 0.0872], ["Ge", 0.1159, 0.3638, 0.0434], ["Si", 0.3991, 0.1406, 0.042], ["Ge", 0.1147, 0.8793, 0.0401], ["Si", 0.3668, 0.6354, 0.0493], ["Ge", 0.6366, 0.4002, 0.0457], ["Si", 0.8676, 0.1269, 0.0441], ["Ge", 0.6182, 0.862, 0.0415], ["Si", 0.9048, 0.6495, 0.045], ["Si", 0.9727, 0.2576, 0.9982], ["Ge", 0.2734, 0.0057, 0.9996], ["Si", 0.0086, 0.8166, 0.9754], ["Ge", 0.2592, 0.4936, 0.0046], ["Si", 0.5009, 0.3035, 0.9998], ["Ge", 0.76, 0.9812, 0.9976], ["Si", 0.4612, 0.763, 0.9993], ["Ge", 0.797, 0.5058, 0.0015], ["Mg", 0.5835, 0.5704, 0.5128], ["O", 0.2639, 0.3327, 0.6417], ["Mg", 0.7811, 0.6678, 0.6386], ["Mg", 0.8881, 0.2086, 0.7605], ["O", 0.616, 0.6771, 0.8025], ["Mg", 0.3846, 0.9579, 0.9144], ["Nb", 0.9333, 0.4997, 0.8261], ["O", 0.9337, 0.7907, 0.6355], ["Mg", 0.9903, 0.5037, 0.6062], ["Mg", 0.9431, 0.6186, 0.7214], ["O", 0.7398, 0.5231, 0.5427], ["Mg", 0.4104, 0.3569, 0.8393], ["O", 0.9564, 0.9524, 0.8774], ["Mg", 0.7007, 0.636, 0.7485], ["Mg", 0.7535, 0.8822, 0.7083], ["O", 0.902, 0.3457, 0.8008], ["O", 0.7666, 0.7614, 0.4896], ["O", 0.0419, 0.3367, 0.5953], ["Mg", 0.3431, 0.2315, 0.9231], ["O", 0.9848, 0.9909, 0.7105], ["O", 0.6255, 0.6121, 0.4495], ["O", 0.7786, 0.4841, 0.8558], ["O", 0.0356, 0.4516, 0.4896], ["O", 0.7641, 0.7766, 0.5782], ["O", 0.1337, 0.1228, 0.4521], ["Mg", 0.4859, 0.6828, 0.596], ["Mg", 0.1878, 0.7172, 0.9346], ["O", 0.1334, 0.1664, 0.5503], ["O", 0.2689, 0.9712, 0.528], ["Mg", 0.4387, 0.6328, 0.7659], ["O", 0.5874, 0.3503, 0.8177], ["O", 0.5157, 0.9496, 0.495], ["O", 0.2618, 0.0804, 0.948], ["O", 0.6117, 0.9797, 0.7274], ["Mg", 0.6501, 0.8563, 0.5306], ["O", 0.5512, 0.5261, 0.893], ["O", 0.7665, 0.2615, 0.8953], ["O", 0.1464, 0.6247, 0.456], ["Mg", 0.1275, 0.2699, 0.8161], ["O", 0.3734, 0.7924, 0.786], ["Mg", 0.316, 0.9381, 0.6249], ["Mg", 0.9799, 0.8825, 0.7619], ["O", 0.1132, 0.8587, 0.8029], ["O", 0.5217, 0.3727, 0.6404], ["O", 0.5257, 0.1185, 0.6427], ["O", 0.1284, 0.5764, 0.6345], ["Nb", 0.3651, 0.8262, 0.5297], ["Mg", 0.2056, 0.7575, 0.7615], ["Mg", 0.9492, 0.2884, 0.9063], ["Mg", 0.9028, 0.0996, 0.6712], ["O", 0.6216, 0.6004, 0.6251], ["Mg", 0.1071, 0.3371, 0.5313], ["O", 0.7962, 0.2164, 0.7028], ["Mg", 0.6868, 0.419, 0.9141], ["O", 0.7839, 0.7062, 0.6996], ["Mg", 0.2383, 0.6644, 0.6727], ["Nb", 0.4164, 0.2467, 0.6272], ["Mg", 0.6124, 0.1442, 0.7012], ["Mg", 0.8032, 0.1021, 0.5077], ["Mg", 0.1446, 0.5875, 0.5221], ["O", 0.3969, 0.4795, 0.7948], ["Mg", 0.6089, 0.5228, 0.8352], ["O", 0.7925, 0.1304, 0.806], ["O", 0.192, 0.6898, 0.8743], ["O", 0.2771, 0.976, 0.8605], ["O", 0.2753, 0.6132, 0.7319], ["Mg", 0.6917, 0.0027, 0.7852], ["O", 0.981, 0.0717, 0.6127], ["O", 0.015, 0.188, 0.9556], ["O", 0.7459, 0.0077, 0.5566], ["O", 0.4148, 0.2424, 0.568], ["O", 0.11, 0.8831, 0.9442], ["Mg", 0.0949, 0.0538, 0.9137], ["O", 0.5032, 0.6663, 0.9642], ["Mg", 0.3893, 0.3899, 0.525], ["Mg", 0.1011, 0.7367, 0.5966], ["O", 0.7049, 0.7981, 0.876], ["Mg", 0.6345, 0.1597, 0.9196], ["O", 0.43, 0.863, 0.5876], ["O", 0.0487, 0.1232, 0.7841], ["O", 0.3153, 0.2125, 0.8173], ["O", 0.7748, 0.9899, 0.6453], ["O", 0.8073, 0.2621, 0.4822], ["O", 0.0117, 0.6824, 0.954], ["O", 0.3176, 0.387, 0.8919], ["Mg", 0.3063, 0.1396, 0.5347], ["Mg", 0.3419, 0.2078, 0.7547], ["O", 0.7067, 0.0197, 0.946], ["O", 0.2453, 0.7218, 0.5506], ["O", 0.1965, 0.8277, 0.6451], ["O", 0.8224, 0.4853, 0.6282], ["Nb", 0.868, 0.9072, 0.596], ["O", 0.4619, 0.4763, 0.4775], ["Mg", 0.2674, 0.4945, 0.6078], ["Mg", 0.8491, 0.6639, 0.5358], ["Mg", 0.8516, 0.3707, 0.676], ["O", 0.3267, 0.7818, 0.4706], ["Mg", 0.7927, 0.7385, 0.8232], ["O", 0.3793, 0.3832, 0.9829], ["O", 0.0581, 0.1896, 0.8691], ["O", 0.9804, 0.4563, 0.7024], ["Mg", 0.132, 0.3745, 0.689], ["O", 0.5152, 0.4746, 0.5618], ["O", 0.0038, 0.6222, 0.5592], ["Mg", 0.674, 0.1053, 0.6052], ["O", 0.0585, 0.2098, 0.6746], ["O", 0.9996, 0.4563, 0.8889], ["Mg", 0.5106, 0.5337, 0.6691], ["O", 0.5714, 0.2929, 0.9545], ["O", 0.237, 0.4531, 0.5479], ["O", 0.8066, 0.865, 0.7754], ["O", 0.8732, 0.8776, 0.9703], ["O", 0.2942, 0.2622, 0.4879], ["Mg", 0.9437, 0.0861, 0.8369], ["O", 0.3743, 0.8742, 0.9769], ["O", 0.2501, 0.5632, 0.9533], ["Nb", 0.1081, 0.1885, 0.6143], ["O", 0.6547, 0.1072, 0.4567], ["O", 0.4502, 0.8047, 0.8857], ["O", 0.8618, 0.5943, 0.7789], ["Mg", 0.4185, 0.0838, 0.8423], ["Nb", 0.6681, 0.445, 0.5902], ["Mg", 0.1244, 0.1145, 0.7262], ["O", 0.267, 0.1066, 0.6225], ["O", 0.3772, 0.6081, 0.6382], ["O", 0.284, 0.0367, 0.7481], ["O", 0.5339, 0.9842, 0.8116], ["Mg", 0.9073, 0.5939, 0.9131], ["O", 0.8857, 0.3712, 0.9822], ["Mg", 0.5578, 0.8236, 0.8369], ["O", 0.5195, 0.7255, 0.533], ["Mg", 0.0504, 0.8565, 0.6771], ["Mg", 0.1756, 0.5023, 0.8779], ["Mg", 0.4113, 0.5051, 0.9297], ["O", 0.9338, 0.6726, 0.855], ["O", 0.7043, 0.2788, 0.5914], ["O", 0.4698, 0.1196, 0.8995], ["Mg", 0.0889, 0.0039, 0.5273], ["O", 0.2, 0.3099, 0.7424], ["O", 0.0058, 0.8838, 0.562], ["Mg", 0.5847, 0.6987, 0.9106], ["Mg", 0.1948, 0.019, 0.8065], ["Mg", 0.236, 0.4714, 0.7685], ["O", 0.7614, 0.5518, 0.9484], ["Mg", 0.7462, 0.2876, 0.8335], ["Mg", 0.0516, 0.8044, 0.8588], ["O", 0.0588, 0.7504, 0.7255], ["O", 0.5622, 0.5419, 0.7279], ["Mg", 0.5295, 0.3892, 0.7596], ["O", 0.4917, 0.2464, 0.7274], ["Mg", 0.445, 0.9445, 0.7581], ["Mg", 0.8072, 0.9114, 0.908], ["O", 0.1155, 0.4629, 0.8164], ["O", 0.9519, 0.0178, 0.4857], ["Mg", 0.3088, 0.8002, 0.8471]]}, "structure_after_r2scan": {"lattice_angstrom": [[10.99, 0.0, 0.0], [0.0, 10.99, 0.0], [0.0, 0.0, 31.317]], "sites_fractional": [["Si", 0.0118, 0.0355, 0.4372], ["Si", 0.2398, 0.221, 0.4405], ["Si", 0.037, 0.5126, 0.4417], ["Si", 0.2344, 0.7279, 0.4328], ["Si", 0.5343, 0.0087, 0.4469], ["Si", 0.7378, 0.2271, 0.4384], ["Si", 0.5078, 0.5157, 0.4321], ["Si", 0.7261, 0.7172, 0.4409], ["Ge", 0.1333, 0.3682, 0.3968], ["Si", 0.3871, 0.1161, 0.4007], ["Ge", 0.1132, 0.8751, 0.3975], ["Si", 0.374, 0.6266, 0.3897], ["Ge", 0.6206, 0.3658, 0.3963], ["Si", 0.8753, 0.1328, 0.3914], ["Ge", 0.6256, 0.8672, 0.3981], ["Si", 0.8817, 0.6187, 0.4008], ["Si", 0.0023, 0.2539, 0.3499], ["Ge", 0.2528, 0.9986, 0.3532], ["Si", 0.994, 0.7466, 0.3522], ["Ge", 0.25, 0.4965, 0.3489], ["Si", 0.4958, 0.2437, 0.3516], ["Ge", 0.7505, 0.997, 0.3509], ["Si", 0.5007, 0.7528, 0.3497], ["Ge", 0.7534, 0.4979, 0.3529], ["Si", 0.1236, 0.1264, 0.3071], ["Si", 0.3764, 0.3736, 0.3071], ["Si", 0.1236, 0.6264, 0.3071], ["Si", 0.3764, 0.8736, 0.3071], ["Si", 0.6236, 0.1264, 0.3071], ["Si", 0.8764, 0.3736, 0.3071], ["Si", 0.6236, 0.6264, 0.3071], ["Si", 0.8764, 0.8736, 0.3071], ["Si", 0.9986, 0.0014, 0.2642], ["Si", 0.2514, 0.2486, 0.2642], ["Si", 0.9986, 0.5014, 0.2642], ["Si", 0.2514, 0.7486, 0.2642], ["Si", 0.4986, 0.0014, 0.2642], ["Si", 0.7514, 0.2486, 0.2642], ["Si", 0.4986, 0.5014, 0.2642], ["Si", 0.7514, 0.7486, 0.2642], ["Ge", 0.1236, 0.3736, 0.2203], ["Si", 0.3764, 0.1264, 0.2203], ["Ge", 0.1236, 0.8736, 0.2203], ["Si", 0.3764, 0.6264, 0.2203], ["Ge", 0.6236, 0.3736, 0.2203], ["Si", 0.8764, 0.1264, 0.2203], ["Ge", 0.6236, 0.8736, 0.2203], ["Si", 0.8764, 0.6264, 0.2203], ["Si", 0.9986, 0.2486, 0.1755], ["Ge", 0.2514, 0.0014, 0.1755], ["Si", 0.9986, 0.7486, 0.1755], ["Ge", 0.2514, 0.5014, 0.1755], ["Si", 0.4986, 0.2486, 0.1755], ["Ge", 0.7514, 0.0014, 0.1755], ["Si", 0.4986, 0.7486, 0.1755], ["Ge", 0.7514, 0.5014, 0.1755], ["Si", 0.1236, 0.1264, 0.1316], ["Si", 0.3764, 0.3736, 0.1316], ["Si", 0.1236, 0.6264, 0.1316], ["Si", 0.3764, 0.8736, 0.1316], ["Si", 0.6236, 0.1264, 0.1316], ["Si", 0.8764, 0.3736, 0.1316], ["Si", 0.6236, 0.6264, 0.1316], ["Si", 0.8764, 0.8736, 0.1316], ["Si", 0.9952, 0.0039, 0.0877], ["Si", 0.252, 0.2492, 0.0877], ["Si", 0.9977, 0.502, 0.0888], ["Si", 0.2374, 0.759, 0.0893], ["Si", 0.5044, 0.0011, 0.0874], ["Si", 0.7459, 0.2531, 0.0882], ["Si", 0.4979, 0.508, 0.0897], ["Si", 0.7526, 0.7433, 0.0876], ["Ge", 0.1148, 0.3662, 0.0435], ["Si", 0.3941, 0.1415, 0.0444], ["Ge", 0.1136, 0.8805, 0.0398], ["Si", 0.3668, 0.6381, 0.0505], ["Ge", 0.636, 0.3978, 0.0446], ["Si", 0.8694, 0.1281, 0.0444], ["Ge", 0.6191, 0.863, 0.0417], ["Si", 0.9053, 0.6499, 0.0454], ["Si", 0.9743, 0.258, 0.9982], ["Ge", 0.2729, 0.0092, 0.0008], ["Si", 0.0111, 0.8257, 0.9748], ["Ge", 0.2551, 0.5009, 0.0066], ["Si", 0.4894, 0.3009, 0.0035], ["Ge", 0.7607, 0.9838, 0.9986], ["Si", 0.4595, 0.7652, 0.0005], ["Ge", 0.7978, 0.5043, 0.0026], ["Mg", 0.5674, 0.5737, 0.5131], ["O", 0.2392, 0.3334, 0.6425], ["Mg", 0.7597, 0.6748, 0.6399], ["Mg", 0.8687, 0.2103, 0.7606], ["O", 0.5998, 0.6759, 0.8032], ["Mg", 0.3765, 0.9592, 0.9149], ["Nb", 0.9219, 0.502, 0.8273], ["O", 0.9115, 0.7925, 0.6352], ["Mg", 0.9686, 0.5082, 0.6073], ["Mg", 0.9285, 0.6194, 0.722], ["O", 0.72, 0.5247, 0.5439], ["Mg", 0.3918, 0.3507, 0.8387], ["O", 0.941, 0.9505, 0.8762], ["Mg", 0.6866, 0.6361, 0.7495], ["Mg", 0.7491, 0.8874, 0.7113], ["O", 0.8992, 0.344, 0.8018], ["O", 0.7539, 0.763, 0.4897], ["O", 0.0192, 0.3396, 0.5968], ["Mg", 0.3616, 0.232, 0.927], ["O", 0.9491, 0.9838, 0.7104], ["O", 0.6189, 0.6106, 0.45], ["O", 0.763, 0.4792, 0.8533], ["O", 0.0199, 0.4579, 0.4891], ["O", 0.7448, 0.7796, 0.5781], ["O", 0.1298, 0.1213, 0.4514], ["Mg", 0.4643, 0.6778, 0.5954], ["Mg", 0.1896, 0.7212, 0.9346], ["O", 0.1156, 0.1713, 0.5506], ["O", 0.2562, 0.9758, 0.5319], ["Mg", 0.4249, 0.633, 0.767], ["O", 0.5706, 0.3473, 0.8175], ["O", 0.5052, 0.9535, 0.4943], ["O", 0.2659, 0.0844, 0.9491], ["O", 0.5996, 0.9813, 0.7274], ["Mg", 0.6351, 0.8571, 0.53], ["O", 0.5449, 0.529, 0.8942], ["O", 0.7557, 0.2651, 0.8967], ["O", 0.1393, 0.6253, 0.4554], ["Mg", 0.0992, 0.2755, 0.8119], ["O", 0.3606, 0.7936, 0.7863], ["Mg", 0.293, 0.9386, 0.6228], ["Mg", 0.9649, 0.8831, 0.7646], ["O", 0.1031, 0.8597, 0.8045], ["O", 0.4967, 0.3779, 0.6415], ["O", 0.5082, 0.1223, 0.642], ["O", 0.1056, 0.5826, 0.6352], ["Nb", 0.3496, 0.8284, 0.5304], ["Mg", 0.1928, 0.7617, 0.7617], ["Mg", 0.9408, 0.2868, 0.9069], ["Mg", 0.8814, 0.1035, 0.6705], ["O", 0.6005, 0.6045, 0.6274], ["Mg", 0.0811, 0.3427, 0.5325], ["O", 0.7753, 0.2202, 0.7032], ["Mg", 0.688, 0.4299, 0.9116], ["O", 0.7697, 0.7097, 0.7014], ["Mg", 0.2176, 0.6681, 0.673], ["Nb", 0.3961, 0.2489, 0.6282], ["Mg", 0.593, 0.1441, 0.7004], ["Mg", 0.7964, 0.0917, 0.5044], ["Mg", 0.1273, 0.5907, 0.5223], ["O", 0.382, 0.4795, 0.7958], ["Mg", 0.5896, 0.5203, 0.8351], ["O", 0.7739, 0.1347, 0.8065], ["O", 0.1797, 0.6887, 0.8746], ["O", 0.2586, 0.9808, 0.8627], ["O", 0.262, 0.6168, 0.7322], ["Mg", 0.6742, 0.0054, 0.7862], ["O", 0.9642, 0.0749, 0.6127], ["O", 0.0159, 0.1903, 0.955], ["O", 0.7321, 0.0102, 0.555], ["O", 0.3976, 0.2494, 0.5691], ["O", 0.1095, 0.8899, 0.9417], ["Mg", 0.1003, 0.0591, 0.9114], ["O", 0.4979, 0.6698, 0.9643], ["Mg", 0.3705, 0.3956, 0.5253], ["Mg", 0.0798, 0.7403, 0.5966], ["O", 0.6876, 0.804, 0.8761], ["Mg", 0.6275, 0.1579, 0.9202], ["O", 0.4133, 0.8607, 0.5887], ["O", 0.0266, 0.1169, 0.7825], ["O", 0.2965, 0.2078, 0.8159], ["O", 0.7562, 0.9978, 0.6426], ["O", 0.8055, 0.2561, 0.4824], ["O", 0.0143, 0.6897, 0.9547], ["O", 0.3147, 0.3839, 0.8939], ["Mg", 0.2901, 0.1462, 0.535], ["Mg", 0.318, 0.2069, 0.7534], ["O", 0.7015, 0.0204, 0.9475], ["O", 0.2284, 0.7246, 0.5507], ["O", 0.1742, 0.8318, 0.6458], ["O", 0.8005, 0.4928, 0.6291], ["Nb", 0.8489, 0.9117, 0.5957], ["O", 0.4528, 0.4757, 0.4777], ["Mg", 0.243, 0.4958, 0.609], ["Mg", 0.8307, 0.6645, 0.5364], ["Mg", 0.8241, 0.3765, 0.6765], ["O", 0.311, 0.7882, 0.4712], ["Mg", 0.777, 0.7401, 0.8251], ["O", 0.3767, 0.3935, 0.9877], ["O", 0.0433, 0.1894, 0.8667], ["O", 0.9574, 0.4554, 0.7025], ["Mg", 0.1078, 0.3695, 0.6911], ["O", 0.4931, 0.4865, 0.5634], ["O", 0.9858, 0.6236, 0.5593], ["Mg", 0.6547, 0.11, 0.6032], ["O", 0.0414, 0.2034, 0.6761], ["O", 0.9882, 0.4564, 0.8895], ["Mg", 0.487, 0.5377, 0.6705], ["O", 0.5373, 0.2732, 0.9555], ["O", 0.2161, 0.4545, 0.5487], ["O", 0.7917, 0.8677, 0.7783], ["O", 0.8729, 0.8817, 0.9706], ["O", 0.2866, 0.2634, 0.4876], ["Mg", 0.9242, 0.0861, 0.8373], ["O", 0.3727, 0.8761, 0.9783], ["O", 0.2449, 0.5643, 0.954], ["Nb", 0.0903, 0.192, 0.6144], ["O", 0.652, 0.1046, 0.4556], ["O", 0.4316, 0.8048, 0.8852], ["O", 0.8501, 0.5965, 0.7802], ["Mg", 0.4024, 0.0835, 0.842], ["Nb", 0.6466, 0.4516, 0.592], ["Mg", 0.1001, 0.1011, 0.7253], ["O", 0.2485, 0.1088, 0.6228], ["O", 0.3544, 0.6097, 0.6387], ["O", 0.2624, 0.0338, 0.7469], ["O", 0.515, 0.9842, 0.8106], ["Mg", 0.9106, 0.5974, 0.9168], ["O", 0.8851, 0.3702, 0.9825], ["Mg", 0.5386, 0.8241, 0.836], ["O", 0.5028, 0.7285, 0.5325], ["Mg", 0.0261, 0.8535, 0.6775], ["Mg", 0.1683, 0.5003, 0.8798], ["Mg", 0.4068, 0.5042, 0.9319], ["O", 0.9183, 0.6722, 0.8572], ["O", 0.6836, 0.2863, 0.5947], ["O", 0.4681, 0.1127, 0.8968], ["Mg", 0.0768, 0.0046, 0.528], ["O", 0.1778, 0.3153, 0.7453], ["O", 0.99, 0.888, 0.5629], ["Mg", 0.5691, 0.7043, 0.9097], ["Mg", 0.1766, 0.0273, 0.8085], ["Mg", 0.2211, 0.4766, 0.7693], ["O", 0.7635, 0.5513, 0.9491], ["Mg", 0.7326, 0.2912, 0.8343], ["Mg", 0.0383, 0.804, 0.8605], ["O", 0.044, 0.7523, 0.7268], ["O", 0.5479, 0.5404, 0.7287], ["Mg", 0.5108, 0.3866, 0.7595], ["O", 0.469, 0.2454, 0.7265], ["Mg", 0.4288, 0.9468, 0.7572], ["Mg", 0.7966, 0.9101, 0.9089], ["O", 0.1027, 0.4708, 0.8174], ["O", 0.948, 0.0104, 0.4836], ["Mg", 0.2894, 0.8054, 0.8468]]}, "definitions": "The barrier for holes is the channel's valence edge less the insulator's, and that for electrons is the insulator's conduction edge less the channel's. By our own rule, the glass's valence edge passes over one filled level for every 20 anions, which in oxides usually puts it 0.2 to 0.7 eV under the highest, and with nitrogen can put it further. Its conduction edge passes over up to as many empty levels that are spread over fewer than ten atoms.", "run_times": ["r²SCAN and HSE06 on the channel's crystal in our DFT code (8 atoms): 120 s on 16 vCPUs (Intel Xeon).", "melt, quench and vibrations of the glass with PET-MAD, 6 runs (125 atoms): 2,268 to 2,381 s each on 4 vCPUs (AMD EPYC).", "r²SCAN relaxation of the glass in our DFT code, 6 runs (125 atoms): 158 to 848 s each on 16 vCPUs (Intel Xeon).", "levels of the glass in our DFT code, once with HSE06 and twice with dielectric-dependent PBE0, 6 runs (125 atoms): 310 to 612 s each on 16 vCPUs (AMD EPYC, Intel Xeon).", "melt and quench of the insulator on the channel with PET-MAD, 10 runs (243 atoms): 955 to 2,153 s each on 16 vCPUs (AMD EPYC, Intel Xeon).", "r²SCAN relaxation of the stack in our DFT code, 10 runs (243 atoms): 120 to 474 s each on 16 vCPUs (AMD EPYC, Intel Xeon)."]}